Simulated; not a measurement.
{"formula": "Tl2AlCr2Te6", "space_group": "C2/m", "property": "orbital make-up of the electronic states", "method": {"name": "r²SCAN+rVV10, with Löwdin's projections of the states", "program": "our DFT code", "known_error": "In our tests on 61 crystals, our DFT code and VASP agreed within 0.05 eV on a centre and 1 point on a share nine times in ten, but another choice of orbitals often changes a share by 10 to 60% of itself, and typically moves a centre by 0.1 eV, or by 0.3 for an early metal's d and 0.7 for a metal's p."}, "notes": ["Our DFT code projects the states on free atoms' orbitals, made orthogonal by Löwdin's method, and our own script averages over energy, so counts and shares are approximate.", "A shell's centre is the mean energy of the middle 80% of its filled states, over all its element's atoms, and its marks are the means around their 10% and 90% points. Its count includes its share of the bonds, so a formally empty shell has one too.", "Energies are from the Fermi level, and states are counted down to −17 eV. A shell may have gaps between its marks, so its centre is a mean and needn't be a level. Weight in a distant band can pull a mark far out, and the centre too.", "Densities of states are of both spins, and are converged to about 5%, except beside narrow peaks and in dips. Those at the Fermi level are averaged over about 0.1 eV, so beside a steep edge they take in its tail.", "The rest of the states lies in shells that aren't named, such as most elements' outer s, or in no orbital, as between the atoms. Most metals' empty p shells aren't projected on, so their neighbours' counts and shares take in part of that weight.", "These states are calculated without spin–orbit coupling, which would split Te 5p and Tl 6p.", "The remaining notes are on the crystal's structure and ground state.", "r²SCAN+rVV10 can give a metal moments that are too large, or that the real one lacks, and can choose the wrong order."], "caution": "The crystal's structure or ground state is in some doubt; see the notes after the results.", "structure": {"cell": {"a": 6.936, "b": 12.122, "c": 8.1, "beta": 106.83}, "sites": [["Tl", "4g", 0, 0.1639, 0], ["Al", "2c", 0, 0, 0.5], ["Cr", "4h", 0, 0.3293, 0.5], ["Te", "4i", 0.2746, 0, 0.3106], ["Te", "8j", 0.2343, 0.1674, 0.6944]], "relaxed_in": "r²SCAN+rVV10", "starting_structure": "a calculated one from the Alexandria database"}, "values": {"filled_shells": {"Tl 6s": {"electrons_per_atom": 1.8, "centre_eV": -5.12, "lower_mark_eV": -6.9, "upper_mark_eV": -1.3}, "Tl 6p": {"electrons_per_atom": 1.2, "centre_eV": null, "lower_mark_eV": null, "upper_mark_eV": -1.0}, "Al 3p": {"electrons_per_atom": 1.9, "centre_eV": null, "lower_mark_eV": null, "upper_mark_eV": -1.3}, "Cr 3d": {"electrons_per_atom": 4.8, "centre_eV": -1.97, "lower_mark_eV": -3.8, "upper_mark_eV": -1.0}, "Te 5s": {"electrons_per_atom": 1.7, "centre_eV": -10.96, "lower_mark_eV": -12.0, "upper_mark_eV": -7.8}, "Te 5p": {"electrons_per_atom": 4.4, "centre_eV": -2.42, "lower_mark_eV": -4.9, "upper_mark_eV": -0.6}}, "states_at_the_fermi_level_per_eV_per_atom": 0.32, "mean_states_per_eV_per_atom_in_ranges_from_the_fermi_level": {"−1.5 to 0 eV": 0.73, "−0.3 to 0 eV": 0.42, "0 to 0.3 eV": 0.22, "0 to 1.5 eV": 0.23}, "shares_at_the_fermi_level_percent": {"Te 5p": 75, "Cr 3d": 8, "Tl 6s": 8, "Al 3p": 2, "Tl 6p": 2, "Te 5s": 1, "the rest": 3}, "states_at_the_fermi_level_per_eV_per_atom_of_its_element": {"Tl 6s": 0.14, "Tl 6p": 0.044, "Al 3p": 0.088, "Cr 3d": 0.14, "Te 5s": 0.005, "Te 5p": 0.45}}, "ground_state": {"method": "r²SCAN+rVV10", "program": "our DFT code", "energy_above_hull_meV_per_atom": 56, "magnetic_order": "ferromagnetic", "kind_of_order_is_decided_in_this_method": false}, "notes_on_the_results": {"notes": ["Part of Tl 6p lies far down, among the s bands, which pull its lower mark down to −11.2 eV, and can pull its centre too, which comes out at −4.33 eV, so neither is given as a value.", "Part of Al 3p lies far down, among the s bands, which pull its lower mark down to −11.4 eV, and can pull its centre too, which comes out at −5.45 eV, so neither is given as a value.", "Within 1.5 eV of the Fermi level the density of states, per eV and atom and averaged over about 0.1 eV, is highest (1.02) at −1.30 eV. Within 1.5 eV of the Fermi level it is lowest (0.061) at +0.60 eV.", "The remaining notes are on the crystal's structure and ground state.", "The magnetic order is undecided, since the lowest states are too close to rank with confidence."]}, "run_times": {"this_property": ["Our DFT code, r²SCAN+rVV10 single point with density of states (11 atoms, 180 k-points, 1,089-point k-mesh for the density of states, spin-polarised): 2.8 min on 16 vCPUs (Intel Xeon)."]}}